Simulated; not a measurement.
{"formula": "Ba(BF4)2", "space_group": "C2/m", "property": "point defect", "of": {"defect": "Ge on B's site"}, "method": {"name": "r²SCAN supercell at one k-point, searched from several starting structures in PBEsol, corrected for its size, and set against HSE06's band edges", "program": "VASP 6.6.1, with our DFT code for the band edges and the permittivity, and pydefect 0.10.1 for the correction", "known_error": "Twenty donors' levels were 0.15 eV from measured ones on average, but the seven deeper than 0.1 eV were 0.4 off and the worst 1.4; formation energies were 0.5 eV off for Schottky and Frenkel pairs, nearly all in halides, and a like calculation of neutral oxygen vacancies was 0.8 eV off."}, "notes": ["Charges from +1 to −3 were calculated, in a supercell of 55 atoms whose images lie 9.5 Å apart. There, at one mean-value k-point, away from Γ, VASP relaxed 21 defect structures with PBEsol, and then, with r²SCAN, the best at each charge that the defect held. A relaxation stops, often at its first step in the second functional, once it is predicted to gain under 4 meV more in the first or 8 meV in the second, and that gain is counted. One that runs out of steps may have up to 50 meV left. The size correction (after Kumagai and Oba) uses a static permittivity of 5.1 to 7.6 by axis.", "Only the nearest neighbours are listed, so longer bonds may be left out.", "The remaining notes are on the crystal's structure and ground state.", "The gap of a halide in r²SCAN is typically 25 to 35% too narrow, by our tests."], "caution": "Some of these results are doubtful; see the notes after them.", "structure": {"cell": {"a": 12.531, "b": 5.024, "c": 4.746, "beta": 111.95}, "sites": [["Ba", "2a", 0, 0, 0], ["B", "4i", 0.3481, 0, 0.2873], ["F", "4i", 0.2293, 0, 0.1421], ["F", "4i", 0.4004, 0, 0.0686], ["F", "8j", 0.1153, 0.2711, 0.5345]], "relaxed_in": "r²SCAN", "starting_structure": "a measured one from the Crystallography Open Database"}, "values": {"stable_charges": null, "transition_levels": null, "formation_energy_with_fermi_level_at_valence_band_top_eV": null, "formation_energy_with_fermi_level_in_mid_gap_eV": null}, "ground_state": {"method": "r²SCAN", "program": "our DFT code", "energy_above_hull_meV_per_atom": 0, "magnetic_order": "none"}, "notes_on_the_results": {"notes": ["The band edges are HSE06's, by our DFT code, 10.6 eV apart. Aligned by the mean electrostatic potential, HSE06's valence-band top lies 1.16 eV below r²SCAN's, and its conduction-band bottom 0.30 eV above r²SCAN's, whose gap is 9.16 eV with the supercell's settings. Unless it is said below, a deep level stays put while those edges move, so its depth changes by that edge's shift.", "The defect's levels aren't settled, since at a charge of −1, −2 and −3 the whole cell rearranged. Started from the same rearrangement, the perfect supercell gains nothing that matters in PBEsol, so the rearrangement is the defect's own, and reaches too far for this cell.", "The study goes on without counting those runs of the defect, so none of the numbers below is settled. That leaves no calculated state at a charge of −2 and −3, though one there may be stable. It may lie far lower, so any formation energy below may be far too high, and any charge beyond those that were calculated is a guess. As the Fermi level rises through the gap, the defect's charge goes from +1 to 0, then −1. (+1/0) lies 5.56 eV above the valence-band top and 5.06 eV below the conduction-band bottom. (0/−1) lies 5.97 eV above the valence-band top and 4.66 eV below the conduction-band bottom. A missing state could only deepen the donor level.", "At a charge of +1, it has 4 F at 1.71 to 1.73 Å, where B had 4 F at 1.39 to 1.42 Å, and lies 0.4 Å off the site. At a charge of 0, with one unpaired electron and 50% of the atoms' spin on one Ge, it has 4 F at 1.80 to 1.85 Å, where B had 4 F at 1.39 to 1.42 Å, and lies 0.4 Å off the site. At a charge of −1, it has 3 F at 1.84 to 1.91 Å, where B had 4 F at 1.39 to 1.42 Å (of which 1 F is now 3.11 Å away), and lies 1.1 Å off the site.", "Formation energy, not settled: 1.60 eV with the Fermi level in mid-gap (−3.72 eV at the valence-band top and −2.81 eV at the conduction-band bottom), under the conditions of growth that favour the defect most, with chemical potentials, counted from the elements at 0 K, of 0.00 eV for Ge and −2.50 eV for B, in equilibrium with elemental Ge, solid Ge₅F₁₂ from the Materials Project and solid BaGeF₆ from the Materials Project. Where the energy is below zero, the defect would form until it had moved the Fermi level.", "At a charge of 0 the defect can capture a hole from the valence-band top, which frees 5.56 eV. Its luminescence isn't settled, since its levels aren't, so these numbers are only for information. The atoms then move, by 12.7 amu^½ Å in mass-weighted distance, and give 3.25 eV to phonons, so the emission peaks at 2.31 eV. Of that relaxation, 0.78 eV is the correction for the cell's size, mostly for the ions' polarisation beyond it. The motion and its forces are only those within the cell. By the forces that set off that motion, the phonons' mean energy is 43 meV, and so the Huang–Rhys factor is 76. That makes the band 0.88 eV wide at half its height in the cold, and 1.07 eV at 300 K. The two states' parabolas cross 0.41 eV up, which is the classical barrier to capture without light. Any error in HSE06's gap passes into these energies.", "At a charge of +1, −1, −2 and −3 at least one starting structure didn't settle, or rearranged the whole cell, and is left out.", "These further numbers aren't settled. States at a charge of −1, −2 and −3 aren't counted, since the whole cell rearranged. If they are counted, then by r²SCAN's own states, at +1, 0, −1, −2 and −3, (+1/−1) lies 5.08 eV below the conduction-band bottom, (−1/−3) lies 1.05 eV below the conduction-band bottom and the uncounted state at a charge of −2 misses being stable by 0.21 eV."]}, "run_times": {"this_property": ["Our DFT code, r²SCAN single point (11 atoms, 64 k-points): 7 s on 4 vCPUs (AMD EPYC).", "Our DFT code, HSE06 single point with band energies (11 atoms, 32 k-points, bands at 1 k-point): 20 s on 16 vCPUs (AMD EPYC).", "Our DFT code, r²SCAN single point with band energies (11 atoms, 147 k-points, bands at 4 k-points): 12 s on 4 vCPUs (AMD EPYC).", "Our DFT code, r²SCAN DFPT Γ-point phonons, permittivity and Born charges with their ground state (11 atoms, 64 k-points, further k-points of its own for the field's response): 14 s on 16 vCPUs (AMD EPYC).", "pydefect, finite-size charge corrections, 26 runs: 2 to 4 s each on 4 vCPUs, summing to 59 s.", "Its runs, timed or not, include those on the perfect crystal, and any on an element, but not those behind its hull of competing phases."]}}